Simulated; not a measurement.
{"material": "amorphous SiO₂/largely crystalline HfO₂ with an oxide layer of 75% Zr and 25% Lu", "family": "dipole layers between amorphous silica and largely crystalline hafnia", "design": {"dopant": "Zr", "codopant": "Lu", "share": 25}, "added_cations_1e14_per_cm2": {"Lu": 1.81, "Zr": 5.44}, "method": "Learned potentials made this structure. NEP89 quenched the two films, and PET-MAD relaxed them, and then, with every mass set to 25 u, melted the middle of the stack at 5000 K, held it at 3200 K for 4.5 ps, cooled it to 1400 K in 9 ps and then to 100 K, and relaxed it. r²SCAN at 500 eV (PAW, Γ point, dipole correction) then relaxed it for up to 12 steps, towards 0.12 eV/Å. Atoms tagged 0 stayed where the potentials put them, and those tagged 2 moved as one body. The undoped stacks' and crystalline oxides' values were calculated beforehand in the DFT code, with the same PAW files. A threshold shift is the vacuum step of a blank, which is the same stack with a layer of HfO₂, less this stack's.", "check_against_measurements": "This method missed its check: for six elements, differences between mean shifts were 0.32 V off, where 0.25 was allowed and predicting no change gives 0.44. That supports a large change's direction, and not its size. The other quantities are unchecked. No measured shift was compared for Lu. No measured shift was compared for Zr.", "limits": "There is no silicon channel, gate metal or fixed charge, and the layer was put at the interface by hand. The potentials have no explicit long-range electrostatics. PET-MAD's energies favour large dipoles more than r²SCAN's do, so it probably exaggerates differences between layers. The slab's free faces can set its gap. The melt's height is fixed by an assumed volume for each oxide, which the added thickness mostly repeats.", "note": "This is one small glass. Its step scatters from glass to glass by 0.6 to 1.2 V, depending on the layer, so only the mean of many is a prediction. A state's shares are as the DFT code divides it among the atoms, and another division would give other shares.", "zero_of_the_shifts": "The blank only adds HfO₂ to HfO₂, which should shift nothing, yet its vacuum step lies 0.26 ± 0.05 V from that of the stack with no layer, for an unknown cause. So the zero of these shifts is unsure by about that much, and those from the blank were mostly more negative than the measured ones. This layer's mean shift is negative from the blank and positive from the stack with no layer, so the calculation doesn't show which way it moves a threshold.", "threshold_shift_of_all_cells_V": {"mean": -0.093, "standard_error": 0.061, "cells": 127, "mean_from_the_stack_with_no_layer": 0.165}, "r2SCAN": {"vacuum_step_hafnia_less_silica_eV": -0.537, "slab_gap_eV": 4.013, "highest_filled_state_shares": {"O": 0.89, "Si": 0.01, "Hf": 0.01, "Lu": 0.07, "Zr": 0.02}, "lowest_empty_state_shares": {"O": 0.44, "Si": 0.0, "Hf": 0.54, "Lu": 0.0, "Zr": 0.01}, "threshold_shift_V": -0.347, "largest_force_left_eV_per_angstrom": 0.076, "dopants": {"Lu": {"effective_coordination_number": 5.53, "oxygen_bond_angstrom": 2.237, "share_of_its_oxygens_on_Si": 0.3, "share_of_its_oxygens_on_Hf": 0.5}, "Zr": {"effective_coordination_number": 5.01, "oxygen_bond_angstrom": 2.066, "share_of_its_oxygens_on_Si": 0.28, "share_of_its_oxygens_on_Hf": 0.56}}, "Si_O_Si_bridges": 43, "oxygens_on_one_Si": 10, "O_O_bonds": 0}, "structure_from_the_learned_potentials": {"cell_angstrom": [10.5, 10.5, 29.0], "elements": "O Si O O O O Si O O O Si O O Si O O Si Si Si O O Si O O O Si Si O Si O O O Si O O Si Si O O Si O Si O Si O O O O Si Si O O Si O O Si O O Si O O O O O O O Si O O O Si O O O Hf O O O O O Hf O O Hf O O Hf O O O Hf O O O Hf O O O Hf O Hf O O O O O O O O O O O Hf O O Hf Hf Hf O O Hf O O Hf Hf Hf Hf Hf Hf Hf O O O Hf Hf Hf O O O O O O Hf O O O O Lu O O O O O O Zr O O O Zr O Lu O O Zr Zr Zr Zr", "tags": "01001000101100110111010010110011010010011000100000010010000101110110111111221222111211221221211221211122211212222211212222212122211111112111121211111111111111111111111", "positions_angstrom": [[7.891, 5.193, 6.284], [9.348, 2.007, 10.44], [6.822, 0.282, 8.013], [1.609, 0.13, 7.964], [1.824, 1.559, 10.294], [0.536, 1.276, 5.842], [8.693, 3.921, 6.948], [8.406, 7.182, 7.985], [3.064, 9.957, 16.515], [0.491, 7.145, 7.877], [8.893, 4.714, 10.03], [7.863, 1.832, 9.812], [2.058, 3.404, 5.334], [9.74, 7.282, 8.924], [9.562, 6.15, 10.058], [6.848, 8.979, 10.084], [4.563, 2.6, 8.222], [3.626, 9.086, 10.516], [3.37, 5.048, 11.57], [7.37, 4.634, 10.576], [5.439, 8.671, 7.717], [0.546, 8.533, 11.32], [3.94, 5.146, 5.195], [1.858, 6.798, 5.604], [3.012, 5.456, 10.025], [4.308, 0.776, 5.894], [6.139, 5.647, 10.726], [2.118, 9.322, 11.162], [6.03, 9.64, 8.867], [7.02, 7.79, 5.811], [9.715, 9.018, 16.28], [0.707, 4.58, 15.114], [7.302, 1.797, 8.28], [10.252, 8.514, 9.871], [4.41, 7.724, 5.449], [0.564, 7.515, 6.281], [5.135, 6.043, 16.549], [9.622, 7.086, 5.653], [4.414, 2.258, 5.145], [3.14, 2.193, 11.065], [0.551, 7.155, 12.111], [1.221, 1.483, 8.766], [6.127, 2.892, 8.32], [3.434, 6.524, 5.931], [6.876, 6.884, 11.518], [3.928, 3.719, 7.268], [5.436, 10.142, 5.536], [4.317, 1.161, 7.485], [8.194, 6.815, 6.404], [3.628, 3.622, 5.679], [8.135, 2.38, 6.996], [2.84, 6.02, 12.714], [0.884, 2.815, 6.263], [3.536, 6.479, 7.541], [10.17, 1.362, 9.187], [1.424, 10.497, 6.342], [8.848, 4.271, 8.508], [2.868, 0.084, 5.606], [5.616, 8.594, 6.1], [9.791, 3.566, 10.677], [0.703, 9.109, 6.023], [5.58, 4.481, 16.869], [5.013, 4.901, 11.609], [4.618, 10.135, 9.712], [10.112, 3.799, 6.174], [4.092, 2.517, 9.785], [3.827, 6.488, 9.086], [1.507, 2.741, 7.779], [5.423, 6.226, 9.391], [6.969, 9.255, 12.76], [6.334, 8.44, 11.561], [3.297, 7.94, 9.464], [9.566, 1.526, 11.951], [4.633, 0.839, 17.971], [10.204, 0.736, 22.326], [8.456, 10.12, 22.039], [8.294, 3.862, 19.037], [6.704, 9.798, 23.85], [8.455, 7.396, 21.847], [8.452, 2.146, 21.839], [8.207, 7.644, 16.606], [0.608, 0.676, 16.37], [9.285, 2.665, 16.152], [4.953, 8.65, 23.428], [10.349, 6.209, 20.089], [3.863, 6.171, 15.599], [1.453, 8.652, 23.431], [1.452, 4.874, 22.041], [0.587, 2.072, 14.035], [4.953, 10.121, 22.036], [8.453, 3.397, 23.425], [1.538, 7.522, 14.881], [8.454, 4.871, 22.039], [8.494, 5.662, 17.306], [8.453, 6.016, 19.343], [3.204, 2.105, 23.795], [3.208, 7.356, 23.804], [3.197, 8.545, 20.107], [6.703, 5.985, 22.33], [2.653, 0.699, 19.836], [9.146, 0.506, 16.295], [10.337, 1.387, 20.201], [4.951, 4.873, 22.04], [6.7, 7.357, 23.798], [6.702, 2.105, 23.793], [5.512, 6.745, 13.583], [7.437, 4.032, 14.833], [4.95, 7.398, 21.844], [3.13, 6.061, 20.149], [4.951, 2.147, 21.839], [10.2, 2.104, 23.798], [1.453, 10.122, 22.038], [3.203, 0.736, 22.324], [1.45, 7.4, 21.849], [9.256, 4.936, 13.051], [8.543, 2.02, 19.724], [8.455, 8.65, 23.43], [1.713, 2.412, 19.692], [3.202, 9.798, 23.851], [1.45, 2.149, 21.841], [4.952, 3.397, 23.425], [10.205, 9.796, 23.854], [10.201, 7.354, 23.807], [1.633, 7.282, 19.776], [10.203, 5.987, 22.333], [7.693, 3.815, 16.794], [1.452, 3.4, 23.427], [6.705, 0.734, 22.323], [3.202, 5.988, 22.332], [3.525, 0.529, 14.822], [5.379, 1.276, 14.694], [0.816, 2.984, 18.064], [6.476, 6.784, 15.964], [4.491, 2.76, 17.379], [4.895, 7.28, 19.762], [6.505, 0.156, 18.275], [6.702, 4.546, 23.853], [6.607, 6.167, 20.178], [6.871, 0.889, 20.123], [3.415, 3.212, 18.906], [3.07, 2.32, 15.978], [10.202, 4.545, 23.855], [3.334, 9.839, 18.566], [3.201, 4.546, 23.855], [4.689, 6.64, 17.957], [8.252, 0.831, 14.512], [4.659, 8.473, 11.651], [9.094, 2.883, 13.774], [4.563, 9.316, 14.42], [7.144, 9.66, 16.411], [1.612, 8.451, 18.091], [10.374, 9.657, 12.238], [1.818, 10.157, 14.168], [3.204, 1.169, 12.338], [1.238, 9.088, 16.036], [8.247, 7.834, 18.57], [2.737, 3.583, 11.773], [9.029, 6.94, 14.796], [0.216, 6.138, 13.879], [6.586, 2.201, 17.454], [7.422, 5.898, 13.843], [8.544, 0.667, 18.187], [5.327, 9.1, 18.894], [3.797, 7.337, 13.981], [1.015, 0.703, 12.619], [0.974, 2.848, 16.055], [6.522, 10.223, 14.472]]}, "structure_after_r2SCAN": {"cell_angstrom": [10.5, 10.5, 29.0], "elements": "O Si O O O O Si O O O Si O O Si O O Si Si Si O O Si O O O Si Si O Si O O O Si O O Si Si O O Si O Si O Si O O O O Si Si O O Si O O Si O O Si O O O O O O O Si O O O Si O O O Hf O O O O O Hf O O Hf O O Hf O O O Hf O O O Hf O O O Hf O Hf O O O O O O O O O O O Hf O O Hf Hf Hf O O Hf O O Hf Hf Hf Hf Hf Hf Hf O O O Hf Hf Hf O O O O O O Hf O O O O Lu O O O O O O Zr O O O Zr O Lu O O Zr Zr Zr Zr", "tags": "01001000101100110111010010110011010010011000100000010010000101110110111111221222111211221221211221211122211212222211212222212122211111112111121211111111111111111111111", "positions_angstrom": [[7.891, 5.193, 6.284], [9.372, 1.967, 10.418], [6.822, 0.282, 8.013], [1.609, 0.13, 7.964], [1.844, 1.612, 10.292], [0.536, 1.276, 5.842], [8.693, 3.921, 6.948], [8.406, 7.182, 7.985], [3.425, 10.197, 16.304], [0.491, 7.145, 7.877], [8.939, 4.699, 10.037], [7.877, 1.824, 9.81], [2.058, 3.404, 5.334], [9.74, 7.282, 8.924], [9.599, 6.142, 10.045], [6.87, 9.008, 10.067], [4.563, 2.6, 8.222], [3.695, 9.124, 10.484], [3.428, 5.076, 11.589], [7.425, 4.59, 10.602], [5.439, 8.671, 7.717], [0.644, 8.565, 11.203], [3.94, 5.146, 5.195], [1.858, 6.798, 5.604], [3.037, 5.472, 10.047], [4.308, 0.776, 5.894], [6.19, 5.61, 10.682], [2.169, 9.441, 11.02], [6.03, 9.64, 8.867], [7.02, 7.79, 5.811], [10.104, 9.223, 16.064], [0.981, 4.632, 14.834], [7.302, 1.797, 8.28], [10.225, 8.56, 9.828], [4.41, 7.724, 5.449], [0.564, 7.515, 6.281], [5.592, 6.272, 16.365], [9.622, 7.086, 5.653], [4.414, 2.258, 5.145], [3.178, 2.254, 11.044], [0.873, 7.149, 11.844], [1.221, 1.483, 8.766], [6.127, 2.892, 8.32], [3.434, 6.524, 5.931], [6.969, 6.886, 11.352], [3.928, 3.719, 7.268], [5.436, 10.142, 5.536], [4.317, 1.161, 7.485], [8.194, 6.815, 6.404], [3.628, 3.622, 5.679], [8.135, 2.38, 6.996], [2.979, 6.043, 12.774], [0.884, 2.815, 6.263], [3.536, 6.479, 7.541], [10.172, 1.337, 9.149], [1.424, 10.497, 6.342], [8.848, 4.271, 8.508], [2.868, 0.084, 5.606], [5.616, 8.594, 6.1], [9.826, 3.527, 10.66], [0.703, 9.109, 6.023], [6.014, 4.703, 16.641], [5.06, 4.9, 11.578], [4.647, 10.183, 9.68], [10.112, 3.799, 6.174], [4.109, 2.569, 9.771], [3.872, 6.456, 9.079], [1.507, 2.741, 7.779], [5.463, 6.131, 9.324], [7.198, 9.191, 12.695], [6.417, 8.426, 11.546], [3.415, 7.924, 9.491], [9.684, 1.467, 11.893], [5.086, 1.051, 17.681], [10.788, 1.018, 22.129], [9.04, 10.402, 21.842], [8.814, 4.077, 18.834], [7.288, 10.08, 23.654], [9.039, 7.678, 21.65], [9.036, 2.428, 21.643], [8.625, 7.846, 16.41], [0.991, 0.863, 16.194], [9.676, 2.837, 15.961], [5.537, 8.932, 23.231], [10.906, 6.432, 19.898], [4.221, 6.408, 15.56], [2.037, 8.934, 23.235], [2.036, 5.156, 21.845], [0.883, 2.119, 13.843], [5.537, 10.403, 21.84], [9.037, 3.679, 23.229], [1.872, 7.631, 14.776], [9.038, 5.153, 21.842], [8.912, 5.88, 17.11], [8.996, 6.242, 19.15], [3.788, 2.387, 23.598], [3.792, 7.638, 23.607], [3.719, 8.79, 19.887], [7.287, 6.267, 22.134], [3.139, 0.946, 19.549], [9.518, 0.698, 16.084], [10.892, 1.62, 20.007], [5.535, 5.155, 21.843], [7.284, 7.639, 23.602], [7.286, 2.387, 23.596], [5.734, 6.819, 13.417], [7.846, 4.244, 14.661], [5.533, 7.68, 21.647], [3.728, 6.311, 19.96], [5.535, 2.429, 21.642], [10.784, 2.386, 23.601], [2.037, 10.404, 21.842], [3.787, 1.018, 22.128], [2.034, 7.682, 21.652], [9.565, 5.145, 12.832], [9.095, 2.253, 19.528], [9.039, 8.932, 23.233], [2.22, 2.656, 19.477], [3.786, 10.08, 23.655], [2.034, 2.431, 21.645], [5.536, 3.679, 23.228], [10.789, 10.078, 23.658], [10.784, 7.636, 23.611], [2.194, 7.487, 19.582], [10.787, 6.269, 22.136], [8.133, 4.032, 16.616], [2.035, 3.682, 23.231], [7.289, 1.016, 22.127], [3.786, 6.27, 22.135], [3.832, 0.686, 14.535], [5.698, 1.411, 14.427], [1.261, 3.209, 17.862], [6.895, 7.009, 15.687], [4.921, 2.958, 17.071], [5.461, 7.567, 19.585], [6.966, 0.45, 18.109], [7.286, 4.828, 23.656], [7.178, 6.439, 19.994], [7.4, 1.177, 19.943], [3.891, 3.441, 18.603], [3.452, 2.488, 15.704], [10.786, 4.827, 23.658], [3.824, 10.057, 18.322], [3.785, 4.828, 23.658], [5.328, 6.939, 17.779], [8.544, 1.021, 14.341], [4.735, 8.542, 11.643], [9.465, 3.103, 13.606], [4.875, 9.452, 14.268], [7.542, 9.872, 16.259], [2.098, 8.634, 17.903], [10.493, 9.578, 12.255], [2.112, 10.18, 14.003], [3.384, 1.198, 12.256], [1.623, 9.244, 15.908], [8.806, 8.045, 18.362], [2.766, 3.618, 11.786], [9.427, 7.115, 14.617], [0.591, 6.259, 13.694], [7.02, 2.435, 17.238], [7.771, 6.115, 13.676], [9.012, 0.908, 17.991], [5.836, 9.393, 18.731], [4.057, 7.479, 13.894], [1.15, 0.654, 12.525], [1.37, 2.961, 15.873], [6.863, 10.368, 14.324]]}, "run_times": ["melt and quench of 2 cells with the learned potential PET-MAD, 64 runs (167 atoms): 2,313 to 8,141 s each on 4 vCPUs (AMD EPYC, Intel Xeon).", "r²SCAN relaxation, 128 runs (167 atoms): 123 to 738 s each on 16 vCPUs (AMD EPYC, Intel Xeon).", "HSE06 single point, 4 runs (167 atoms): 659 to 696 s each on 16 vCPUs (AMD EPYC)."]}